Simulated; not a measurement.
{"property": "core-level binding energies and their shifts (XPS)", "surface": "hydroxylated α-Al₂O₃(0001), with 15.3 bridging OH per nm²", "species": "What this step leaves on the surface.", "step": "First ligand exchange, on hydroxylated α-Al₂O₃(0001), with 15.3 bridging OH per nm²: MoOCl₄ binds at O–H and loses Cl as HCl", "equation": "O–H* + MoOCl₄ → O–MoOCl₃* + HCl", "notation": "A star marks what is bound to the surface.", "molecules": ["MoOCl₄, tetrachlorooxomolybdenum", "HCl, hydrogen chloride"], "structure_from": "r²SCAN+rVV10 in our DFT code relaxed it, after a search with a learned potential. In that functional the step's energy is -0.87 eV, where a negative one is downhill. That doesn't show that the step occurs, and the product may have lower forms.", "series": ["Core levels after a step on several surfaces: MoOCl₄ binds at X–H and loses Cl as HCl, changing the surface", "Core levels after a step on hydroxylated α-Al₂O₃(0001), with 15.3 bridging OH per nm²: MOCl₄ binds at O–H and loses Cl as HCl, changing the central atom M", "Core levels after a step on hydroxylated α-Al₂O₃(0001), with 15.3 bridging OH per nm²: a precursor of Mo binds at O–H and loses Cl as HCl, changing the rest of the precursor"], "slab": "The slab was cut from the bulk crystal, with 4 Al–O₃–Al layers, of which the lowest is held. Each outer Al was replaced by three H. Its back is bare and relaxed. Here its cell has 49 Al, 85 O, 20 H, Mo and 3 Cl in all, on 1.37 nm², which makes 0.73 of the added species per nm².", "definition": "A binding energy is the energy that takes one electron out of that atom's core shell, with the other electrons relaxed and the nuclei held, as in the main line of an X-ray photoelectron spectrum (XPS). It counts from the clean face's vacuum level, with the substrate's own lines held where they are on the clean face, as spectra are aligned in practice. A measured spectrum counts from the sample's Fermi level, and so lies several eV lower, so it's the distances between the lines here, the substrate's included, that compare with one. A shift is this line less the other, so that a positive one is a higher binding energy. Its initial-state part is the change in the depth of the shell's Kohn–Sham level without a hole, and its final-state part is the rest, which is negative where the hole is better screened. Satellites, multiplets and vibrations are left out.", "method": "Plane-wave PAW DFT in VASP 6.6.1, in r²SCAN, HSE06 and PBEsol, all on that one structure, with a cutoff of 450 eV, real-space projectors, Gaussian smearing of 0.05 eV, the Γ point, and the Coulomb kernel cut off across the vacuum. The PAW files are Al_GW, O, H, Mo_sv and Cl_GW. Each energy is the difference of two self-consistent total energies, with and without the hole (ΔSCF). The hole is spherical and has no spin, and the rest of the core is frozen. The runs have no spin. The electron leaves the slab. Our own classical correction turns the thin slab, with a hole in every cell, into a thick solid with one hole. It treats the hole as a charge in a layered dielectric (after Komsa and Pasquarello, Phys. Rev. Lett. 110, 095505, 2013), whose permittivity is the slab's own answer to a field in r²SCAN. With a hole the bands' fillings are held, with few or no empty bands, so VASP's warnings of too few bands and of their order are expected. The energy is minimised until a step gains under 3 meV, or for at most 16 steps (twice, if those still gain over 30), in PBEsol from the ground state's orbitals, and then in each other functional from the last one's. That aims at the state which grows out of the ground state, though where the hole pulls an empty level down, electrons can drift into it. Charges are Bader's, from critic2, and count the hole's own. They're only a rough guide to a shift, since a hole makes its atom's basin swell, and the border between two atoms of one element moves easily. So a species' gain of Bader electrons overstates what the hole draws from the slab, most of all where its atom is bonded to the surface. A bond here is a distance within about 0.4 Å of the sum of two covalent radii.", "scale": "", "known_errors": "Our lab check was on OH, water and small molecules on oxides, half of them on TiO₂. r²SCAN missed 14 measured shifts between two lines of one element in one sample by 0.30 eV on average, or 11% of their mean size (HSE06 by 0.31 eV and PBEsol by 0.29 eV), and by 1.1 at most, and had the right sign in 14 of the 14 of 0.2 eV or more. It missed 4 distances between lines of unlike elements by 0.34 eV on average, or 0.16% (HSE06 by 0.26 eV and PBEsol by 0.53 eV), and by 0.5 at most. That met our own marks. It had no case like this one, with such a species on this sort of substrate, so these values' errors may be larger. A transition metal's own line in a compound is less sure: r²SCAN missed 6 measured shifts of Ti, Cr, Fe and Co between gases by 0.45 eV on average, or 18% (HSE06 by 0.30 eV). The scale of Mo and Al is set in a metallic crystal, and carries over to other materials less well. On such scales r²SCAN's binding energies of gases were off from measurements by -0.1 to +0.1 eV for Sn, -1.2 to -0.3 eV for Ti, -1.1 to -0.3 eV for Cr, +0.3 to +0.4 eV for Fe and +0.2 to +0.9 eV for Co (at most 0.3%), and no other element was tested. A distance between such a line and another element's has that error too, and shifts between like compounds should be surer. On the molecules by which we chose the PAW files, r²SCAN's shifts differed on average from those of all-electron PySCF, whose whole core relaxes, by 0.17 eV for Mo (3%; 4 molecules; 0.04 eV in the final-state part alone), 0.09 eV for Cl (3%; 7 molecules; 0.03 eV in the final-state part alone), 0.03 eV for O (2%; 8 molecules; 0.05 eV in the final-state part alone) and 0.15 eV for Al (6%; 6 molecules; 0.09 eV in the final-state part alone). In tests on a few insulators and semiconductors, a line moved by 0.03 eV on average and 0.16 at most with the holes twice as far apart, at the same coverage (21 holes, in PBEsol); by 0.03 eV on average and 0.10 at most with a thicker slab (9 holes, in PBEsol); by 0.01 eV on average and 0.08 at most with a finer k-mesh (15 holes, in PBEsol); by 0.03 eV on average and 0.13 at most with a cutoff of 600 eV and exact projectors (9 holes, in r²SCAN). Between our thin slabs of one compound, the distance of the substrate's own lines from each other varies by up to about 0.4 eV (0.7 in SrTiO₃). No shift of a surface species from a free molecule was checked against measurements, and such a one also has the error of the face's vacuum level. The lines are for this coverage, and include the field of the species in the other cells. In three PBEsol tests outside metals, a quarter of the coverage moved a line by 0.14 to 0.37 eV, or 14 to 27% of the species' change to the vacuum level. A line also depends on its structure: bonds 0.02 Å shorter moved one molecule's Hf 4f by 0.22 eV.", "substrate": {"about": "Its own lines are of a hole on one atom near the clean slab's middle, which is only 4 Å under its outermost atoms, moved by their initial-state shifts to the mean of that element's atoms there.", "binding_energy_eV": {"Al 2p3/2": {"r²SCAN": 77.52, "HSE06": 77.42, "PBEsol": 77.28}, "O 1s": {"r²SCAN": 534.24, "HSE06": 534.16, "PBEsol": 534.34}}, "standard_deviation_of_those_atoms'_levels_in_r²SCAN_eV": {"Al": 0.13, "O": 0.04}, "electronic_permittivity_in_the_slab's_middle_in_r²SCAN": 3.1, "change_of_the_vacuum_level_from_the_clean_face's_in_r²SCAN_eV": 1.75}, "lines": [{"line": "Mo 3d5/2", "atom": "Mo1", "which_is": "Mo in Cl3MoO, bonded to O and 3 Cl, and to 3 O of the surface", "atoms_like_it_with_itself": 1, "bond_lengths_ang": {"O": [1.67], "Cl": [2.41, 2.44, 2.45], "surface O": [1.88, 2.3, 2.32]}, "height_over_the_clean_face's_outermost_heavy_atom_ang": 1.6, "rerun": "So r²SCAN and HSE06 were run again from r²SCAN's own ground state, which stops sooner, with less of that transfer, and those are the values here. Where a transfer is real, the first value may be the better one. PBEsol's correction for the images takes the new dipole too. At first r²SCAN gave 236.57 eV.", "doubt": "Its energy was slow to settle, probably as electrons drifted into a level that the hole pulls down. So every functional's value may include some or all of that transfer, and a measured line may be split, or lie higher. The functionals differ by over 1 eV, which is far more than usual.", "binding_energy_eV": {"r²SCAN": 236.65, "HSE06": 237.39, "PBEsol": 236.1}, "shifts": [{"from": "free MoOCl4's Mo bonded to O and 4 Cl", "eV": {"r²SCAN": -3.42, "HSE06": -3.4, "PBEsol": -3.43}, "initial-state_part_in_r²SCAN_eV": -2.21, "final-state_part_in_r²SCAN_eV": -1.21}], "in_r²SCAN": {"bader_charge_without_and_with_the_hole_e": [2.54, 2.17], "species'_gain_of_bader_electrons_with_the_hole": 0.53, "correction_for_the_hole's_images_already_included_eV": 2.36}}, {"line": "Cl 2p3/2", "atom": "Cl2", "which_is": "Cl in Cl3MoO, bonded to Mo", "atoms_like_it_with_itself": 3, "bond_lengths_ang": {"Mo": [2.44]}, "hydrogen_bonds": ["accepted from O, 2.23 Å from the H"], "height_over_the_clean_face's_outermost_heavy_atom_ang": 2.5, "binding_energy_eV": {"r²SCAN": 202.06, "HSE06": 202.1, "PBEsol": 202.13}, "shifts": [{"from": "free MoOCl4's Cl bonded to Mo", "eV": {"r²SCAN": -3.73, "HSE06": -3.74, "PBEsol": -3.68}, "initial-state_part_in_r²SCAN_eV": -2.98, "final-state_part_in_r²SCAN_eV": -0.75}], "in_r²SCAN": {"bader_charge_without_and_with_the_hole_e": [-0.54, 0.07], "species'_gain_of_bader_electrons_with_the_hole": 0.24, "range_of_the_like_atoms'_initial-state_shifts_from_this_one_eV": [-0.11, 0.28], "correction_for_the_hole's_images_already_included_eV": 2.45}}, {"line": "O 1s", "atom": "O3", "which_is": "O in Cl3MoO, bonded to Mo", "atoms_like_it_with_itself": 1, "bond_lengths_ang": {"Mo": [1.67]}, "height_over_the_clean_face's_outermost_heavy_atom_ang": 2.3, "doubt": "Its energy was slow to settle, probably as electrons drifted into a level that the hole pulls down. So every functional's value may include some or all of that transfer, and a measured line may be split, or lie higher. ", "binding_energy_eV": {"r²SCAN": 535.07, "HSE06": 535.18, "PBEsol": 535.1}, "shifts": [{"from": "the substrate's own line", "eV": {"r²SCAN": 0.83, "HSE06": 1.03, "PBEsol": 0.76}, "initial-state_part_in_r²SCAN_eV": 2.21, "final-state_part_in_r²SCAN_eV": -1.38}, {"from": "free MoOCl4's O bonded to Mo", "eV": {"r²SCAN": -4.05, "HSE06": -4.04, "PBEsol": -4.02}, "initial-state_part_in_r²SCAN_eV": -2.89, "final-state_part_in_r²SCAN_eV": -1.16}], "in_r²SCAN": {"bader_charge_without_and_with_the_hole_e": [-0.7, -0.5], "species'_gain_of_bader_electrons_with_the_hole": 0.37, "correction_for_the_hole's_images_already_included_eV": 2.39}}, {"line": "O 1s", "atom": "O4", "which_is": "surface O bonded to H and 2 Al, and to Mo of the species", "atoms_like_it_with_itself": 2, "bond_lengths_ang": {"H": [0.98], "Al": [1.88, 1.97], "species Mo": [2.3]}, "hydrogen_bonds": ["donated to O, 2.13 Å from the H", "donated to O, 2.05 Å from the H"], "height_over_the_clean_face's_outermost_heavy_atom_ang": 0.0, "binding_energy_eV": {"r²SCAN": 535.95, "HSE06": 535.93, "PBEsol": 535.94}, "shifts": [{"from": "the substrate's own line", "eV": {"r²SCAN": 1.71, "HSE06": 1.77, "PBEsol": 1.6}, "initial-state_part_in_r²SCAN_eV": 1.47, "final-state_part_in_r²SCAN_eV": 0.24}], "in_r²SCAN": {"bader_charge_without_and_with_the_hole_e": [-1.47, -0.93], "correction_for_the_hole's_images_already_included_eV": 2.24}}, {"line": "O 1s", "atom": "O5", "which_is": "surface O bonded to 2 Al, and to Mo of the species", "atoms_like_it_with_itself": 1, "bond_lengths_ang": {"Al": [1.88, 1.96], "species Mo": [1.88]}, "height_over_the_clean_face's_outermost_heavy_atom_ang": 0.0, "binding_energy_eV": {"r²SCAN": 534.7, "HSE06": 534.67, "PBEsol": 534.79}, "shifts": [{"from": "the substrate's own line", "eV": {"r²SCAN": 0.46, "HSE06": 0.51, "PBEsol": 0.45}, "initial-state_part_in_r²SCAN_eV": 1.2, "final-state_part_in_r²SCAN_eV": -0.74}], "in_r²SCAN": {"bader_charge_without_and_with_the_hole_e": [-1.27, -0.82], "correction_for_the_hole's_images_already_included_eV": 2.31}}], "agreement_of_the_functionals": {"shifts_whose_sign_they_agree_on": 6, "shifts_whose_sign_they_disagree_on": 0, "their_mean_span": "0.10 eV, or 4% of the shifts' mean size"}, "clean_face's_top_atoms'_binding_energies_in_r²SCAN_eV": ["O bonded to H and 2 Al, 0.0 Å deep: 535.89", "O bonded to 4 Al, 2.2 Å deep: 534.48"], "structure": {"about": "In Å, with z along the outward normal. The atoms with lines are numbered, and the rest of the species and the slab's nearest atoms follow.", "cell_ang": [[12.576, 0.0, 0.0], [-6.288, 10.891, 0.0], [0.0, 0.0, 20.0]], "atoms": ["Mo1 0.00 0.00 0.00", "Cl2 1.80 1.37 0.93", "O3 -1.00 1.13 0.71", "O4 1.61 -0.27 -1.62", "O5 -0.81 -0.58 -1.59", "Cl -1.60 -1.58 0.97", "Cl 1.40 -1.63 1.09", "H 2.37 0.33 -1.53", "Al -2.42 -0.27 -2.51", "Al 2.06 -1.86 -2.54", "Al 0.29 0.24 -3.00", "H 2.83 2.35 -0.79", "H -3.12 -1.60 -0.74", "O 0.13 1.68 -1.60", "H -1.17 -2.88 -1.50", "H 1.12 -3.08 -0.75", "H -0.66 2.24 -1.47", "O -1.30 0.68 -3.78", "O 0.69 -1.37 -3.79", "H -2.34 1.99 -1.46", "O 3.18 -0.89 -3.76", "O 1.47 1.38 -3.81", "O -2.90 1.22 -1.62", "O -2.10 -1.72 -3.75", "O 0.90 -2.95 -1.68", "O -3.49 -1.41 -1.61", "O 3.57 -2.30 -1.66", "O 2.75 2.34 -1.75", "H 3.67 -2.09 -0.72", "O 4.49 0.15 -1.65", "O -1.93 -3.46 -1.63"]}, "run_times": ["the ground state of a slab in VASP, in PBEsol and then r²SCAN and then HSE06, with its answer to a field (158 atoms): 4,649 s on 16 vCPUs (Intel Xeon).", "a core hole of a slab in VASP, in PBEsol and then r²SCAN and then HSE06, 5 runs (158 atoms): 1,076 to 1,655 s each on 16 vCPUs (AMD EPYC).", "a core hole of a slab in VASP, in r²SCAN and then HSE06 (158 atoms): 1,458 s on 16 vCPUs (Intel Xeon)."]}